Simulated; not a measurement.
{"formula": "Tb3CuSnSe7", "space_group": "P6_3", "property": "orbital make-up of the electronic states", "method": {"name": "r²SCAN, with Löwdin's projections of the states", "program": "our DFT code", "known_error": "In our tests on 61 crystals, our DFT code and VASP agreed within 0.05 eV on a centre and 1 point on a share nine times in ten, but another choice of orbitals often changes a share by 10 to 60% of itself, and typically moves a centre by 0.1 eV, or by 0.3 for an early metal's d and 0.7 for a metal's p."}, "notes": ["Our DFT code projects the states on free atoms' orbitals, made orthogonal by Löwdin's method, and our own script averages over energy, so counts and shares are approximate.", "A shell's centre is the mean energy of the middle 80% of its filled states, over all its element's atoms, and its marks are the means around their 10% and 90% points. Its count includes its share of the bonds, so a formally empty shell has one too.", "Energies are from the valence-band top, and states are counted down to −12 eV, or −17 for Tb 5d, Sn 5s, Sn 5p and Se 4p. A shell may have gaps between its marks, so its centre is a mean and needn't be a level. Weight in a distant band can pull a mark far out, and the centre too.", "The shares of the highest filled and the lowest empty state are means over any states that are degenerate with them. Those within 0.3 eV can differ, since a flatter band nearby can outweigh that state.", "The rest of the states lies in shells that aren't named, such as most elements' outer s, or in no orbital, as between the atoms. Most metals' empty p shells aren't projected on, so their neighbours' counts and shares take in part of that weight.", "The d shell of Tb is wide enough to take in part of the neighbours' states, so its weight in the filled states can be too high.", "These states are calculated without spin–orbit coupling, which would split Se 4p and Sn 5p.", "The remaining notes are on the crystal's structure and ground state.", "Tb is calculated as trivalent, with its 4f electrons held in the core, so their moment and levels are left out. Its PAW file is pslibrary's, regenerated with an added f projector that was set by agreement with VASP.", "r²SCAN puts Cu's and Ag's filled d levels too high, so such a compound's gap is typically 0.6 to 1.1 eV too narrow, and can close.", "The ground state's values with spin–orbit coupling are our DFT code's without it, plus the changes that VASP finds in r²SCAN, since our DFT code can't add it with our PAW files that hold 4f electrons in the core."], "structure": {"cell": {"a": 10.215, "c": 6.502}, "sites": [["Tb", "6c", 0.1535, 0.3583, 0], ["Cu", "2a", 0, 0, 0.3976], ["Sn", "2b", "1/3", "2/3", 0.5716], ["Se", "2b", "1/3", "2/3", 0.1836], ["Se", "6c", 0.08, 0.559, 0.7509], ["Se", "6c", 0.1172, 0.2628, 0.4241]], "relaxed_in": "r²SCAN", "starting_structure": "a calculated one from the Materials Project"}, "values": {"filled_shells": {"Tb 5d": {"electrons_per_atom": 1.8, "centre_eV": null, "lower_mark_eV": null, "upper_mark_eV": -0.9}, "Cu 3d": {"electrons_per_atom": 9.7, "centre_eV": -1.71, "lower_mark_eV": -3.2, "upper_mark_eV": -0.5}, "Sn 5s": {"electrons_per_atom": 1.3, "centre_eV": -8.24, "lower_mark_eV": -13.6, "upper_mark_eV": -5.1}, "Sn 5p": {"electrons_per_atom": 2.0, "centre_eV": null, "lower_mark_eV": null, "upper_mark_eV": -1.9}, "Se 4p": {"electrons_per_atom": 4.6, "centre_eV": -2.51, "lower_mark_eV": -4.4, "upper_mark_eV": -0.8}}, "shares_within_0.3_eV_of_the_valence_band_top_percent": {"Se 4p": 62, "Cu 3d": 26, "Tb 5d": 8, "the rest": 2}, "shares_within_0.3_eV_of_the_conduction_band_bottom_percent": {"Se 4p": 41, "Sn 5s": 27, "Tb 5d": 19, "Sn 5p": 3, "Cu 3d": 1, "the rest": 9}, "shares_of_the_highest_filled_state_percent": {"Se 4p": 69, "Cu 3d": 23, "Tb 5d": 5, "Sn 5p": 1, "the rest": 2}, "shares_of_the_lowest_empty_state_percent": {"Se 4p": 37, "Sn 5s": 29, "Tb 5d": 19, "Sn 5p": 4, "the rest": 11}}, "ground_state": {"method": "r²SCAN", "program": "our DFT code", "energy_above_hull_meV_per_atom": 17, "magnetic_order_without_4f_moments": "none"}, "notes_on_the_results": {"notes": ["Part of Tb 5d lies far down, among the s bands, which pull its lower mark down to −11.1 eV, and can pull its centre too, which comes out at −3.25 eV, so neither is given as a value.", "Part of Sn 5p lies far down, among the s bands, which pull its lower mark down to −12.9 eV, and can pull its centre too, which comes out at −5.55 eV, so neither is given as a value."]}, "run_times": {"this_property": ["Our DFT code, r²SCAN single point with density of states (24 atoms, 36 k-points, 441-point k-mesh for the density of states): 1.8 min on 16 vCPUs (AMD EPYC)."]}}